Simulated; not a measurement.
{"formula": "Ba2Co4O7Cl", "space_group": "P-1", "property": "magnetic ground state among collinear orders", "method": {"name": "r²SCAN+U (U = 2.3 eV on Co)", "program": "dft", "known_error": "On oxides and halides with a U in our tests, it told rightly whether a magnet has a net moment or is an antiferromagnet in 158 of 184, missed measured ordered moments by 0.3 μB on average, and gave an order to 10 of 11 that really have none. Its competing phases and elements may have used any of our builds. Put on one zero, their energies agreed within 0.13 meV per atom in nine of ten, but about one magnetic run in fifty ended in another state."}, "notes": ["The moments are spins alone, and a site's is that within a sphere whose radius is about 0.4 of its atom's shortest bond.", "A label such as Co1 counts that element's sites, in the structure's order.", "With a U, an order of the d orbitals can distort a crystal far more than it really does."], "caution": "Some of these results are doubtful; see the notes after them.", "structure": {"cell": {"a": 5.725, "b": 5.74, "c": 15.554, "alpha": 79.56, "beta": 79.41, "gamma": 60.11}, "sites": [["Ba", "2i", 0.0692, 0.0708, 0.7908], ["Ba", "2i", 0.2129, 0.2102, 0.3642], ["Co", "1a", 0, 0, 0], ["Co", "1c", 0, 0.5, 0], ["Co", "1d", 0.5, 0, 0], ["Co", "1e", 0.5, 0.5, 0], ["Co", "2i", 0.2823, 0.28, 0.1552], ["Co", "2i", 0.3964, 0.3981, 0.809], ["Cl", "2i", 0.139, 0.142, 0.5803], ["O", "2i", 0.0522, 0.5899, 0.769], ["O", "2i", 0.1561, 0.1582, 0.0705], ["O", "2i", 0.1577, 0.6144, 0.0711], ["O", "2i", 0.3547, 0.3542, 0.9361], ["O", "2i", 0.3845, 0.8426, 0.9295], ["O", "2i", 0.4098, 0.9443, 0.2299], ["O", "2i", 0.4152, 0.4061, 0.2311]], "relaxed_in": "r²SCAN+U (U = 2.3 eV on Co)", "starting_structure": "a calculated one from the Materials Project"}, "values": {"magnetic_order": "ferromagnetic", "kind_of_order_is_decided_in_this_method": false, "net_moment_μB_per_formula_unit": 5.0, "magnetisation_T": 0.27, "site_moments_μB": {"Co1": 2.58, "Co5": 0.12, "Co6": 2.59, "O4": 0.08, "O6": 0.13, "O1": 0.13, "O7": 0.13, "O3": 0.03, "O5": 0.03, "O2": 0.03}, "spin_polarisation_at_fermi_level_percent": -100, "whole_band_gap_of_the_insulating_spin_eV": 2.27, "list_of_orders": [{"order": "parallel spins", "energy_meV_per_magnetic_atom": 0}, {"order": "spins opposed in none of the Co1–Co3 pairs at 2.86 Å, none of the Co1–Co2 pairs at 2.87 Å and all of the Co4–Co6 pairs at 3.34 Å (2.5 to 3.0 μB on only 3/4 of the Co)", "energy_meV_per_magnetic_atom": 1001}, {"order": "spins opposed in all of the Co1–Co3 pairs at 2.86 Å, none of the Co1–Co2 pairs at 2.87 Å and all of the Co4–Co6 pairs at 3.34 Å (2.5 to 2.9 μB on only 3/4 of the Co)", "energy_meV_per_magnetic_atom": 1005}, {"order": "spins opposed in all of the Co1–Co3 pairs at 2.86 Å, none of the Co1–Co2 pairs at 2.87 Å, none of the Co3–Co5 pairs at 2.88 Å, none of the Co4–Co6 pairs at 3.34 Å, all of the Co1–Co5 pairs at 4.06 Å and all at 4.08 Å (1.9 to 3.0 μB on Co)", "energy_meV_per_magnetic_atom": 1223}]}, "ground_state": {"method": "r²SCAN+U", "program": "dft", "energy_above_hull_meV_per_atom": 23}, "notes_on_the_results": {"notes": ["By their coarse meshes of k-points, the list's energies can be several meV off.", "The polarisation is averaged over about 0.1 eV, and is negative since it favours the minority spin.", "The crystal's structure is within 0.1 Å of space group R-3m.", "The crystal's relaxation began in space group R-3m with 28 atoms in the primitive cell, and didn't keep that symmetry.", "The magnetic order is undecided, since a search that included doubled cells couldn't be completed, and an order in one may lie lower. The values are for the lowest order that was found without doubling the cell.", "This is the lowest state found from 39 collinear starts. The list's distances and energies, per magnetic atom, are from rougher runs with fewer k-points, on the structure relaxed from parallel spins. With the two compared states relaxed and with the full k-points, the best other state (spins opposed in none of the Co1–Co3 pairs at 2.86 Å, none of Co1–Co2 at 2.87 Å, all of Co3–Co5 at 2.88 Å, none of Co4–Co6 at 3.34 Å, all of Co1–Co5 at 4.06 Å and all at 4.08 Å) lies 643 meV per magnetic atom higher. The list leaves out further states, from +1023 up. The atoms that count as magnetic here are 3/8 of the Co.", "The best other state, which lay at +1337 meV per magnetic atom in the rougher runs, has relaxed into a structure that differs from the ground state's by a strain of up to 3.1% and shifts of up to 0.18 Å. A start with parallel spins that is relaxed from there reaches no clearly lower form.", "The electrons with a U may settle in several states, and this is the lowest that a search found in this cell. The orbitals with a U have less symmetry than the starting structure, and the atoms were free to follow. A run that starts from free atoms' orbitals, with high parallel spins, ends instead in another metallic state. That lies 172 meV per atom above the lowest state that a search of the orbitals finds, with both on a starting guess that a learned potential had relaxed and DFT hadn't.", "The ground state's Fermi level lies about 0.1 eV above a gap of about 0.5 eV, with 1 electron between them for every 28 atoms, and about 0.1 eV below a gap of about 1.5 eV, with 1 hole between them for every 28 atoms. A functional without exact exchange, or a high symmetry, can spread out a carrier that the real crystal traps. It is a half-metal, with its gap in the majority spin.", "The crystal comes out as a metal with its U, which suits insulators: a U favours moments, and an order of charges or orbitals that would open a gap can be missed."]}}